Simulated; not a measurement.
{"formula": "LiInZrS4", "space_group": "Imma", "property": "electric field gradients and quadrupole couplings", "method": {"name": "r²SCAN", "program": "dft", "known_error": "In our tests on 74 crystals, 83 quadrupole couplings of various elements lay typically 10% from the measured ones, and within 25% four times in five, though small ones can be far off."}, "notes": ["The gradients are for atoms at rest. Vzz is the tensor's principal value of largest size. A coupling is the size of eQVzz/h, for the isotope's tabulated quadrupole moment Q (Stone, IAEA, INDC(NDS)-0833, 2021). A site's number counts its element's sites in the structure's order.", "Spin–orbit coupling is left out, which can move the gradients at and beside In. In our tests it moved some heavy elements' by next to nothing, and Bi's in Bi₂Se₃ by over half.", "The remaining notes are on the crystal's structure and ground state.", "The gap in r²SCAN is typically 20 to 30% too narrow, by our tests."], "caution": "Some of these results are doubtful; see the notes after them.", "values": {"sites": {"Li": {"Vzz_1e21_V_per_m2": 0.015, "asymmetry": 0.61, "isotope": "7Li", "quadrupole_coupling_size_MHz": 0.015, "highest_NQR_line_MHz": 0.008}, "In": {"Vzz_1e21_V_per_m2": 8.73, "asymmetry": 0.26, "Vzz_axis": "along c (towards a neighbouring S)", "isotope": "115In", "quadrupole_coupling_size_MHz": 163, "highest_NQR_line_MHz": 27.0}, "Zr": {"Vzz_1e21_V_per_m2": 1.07, "asymmetry": 0.08, "isotope": "91Zr", "quadrupole_coupling_size_MHz": 4.57, "highest_NQR_line_MHz": 1.37}, "S1": {"Vzz_1e21_V_per_m2": 2.35, "asymmetry": 0.22, "isotope": "33S", "quadrupole_coupling_size_MHz": 3.95, "highest_NQR_line_MHz": 1.99}, "S2": {"Vzz_1e21_V_per_m2": -4.96, "asymmetry": 0.92, "isotope": "33S", "quadrupole_coupling_size_MHz": 8.32, "highest_NQR_line_MHz": 4.71}}}, "structure": {"cell": {"a": 7.483, "b": 7.553, "c": 10.925}, "sites": [["Li", "4e", 0, 0.25, 0.6202], ["In", "4a", 0, 0, 0], ["Zr", "4c", 0.25, 0.25, 0.25], ["S", "8h", 0, 0.0161, 0.2498], ["S", "8i", 0.2371, 0.25, 0.0121]], "relaxed_in": "r²SCAN", "starting_structure": "a calculated one from the Alexandria database"}, "ground_state": {"method": "r²SCAN", "program": "dft", "energy_above_hull_meV_per_atom": 26, "magnetic_order": "none"}, "notes_on_the_results": {"notes": ["By Löwdin's projections, In's p orbital along the axis of Vzz holds 0.50 electrons, and the two across it 0.53 each on average. These counts move charge from anions to cations, so they compare only between sites with like neighbours, and to about 0.03 electron. In our tests an imbalance of under 0.2 electron followed the gradient poorly.", "Where the asymmetry is near 1, Vzz's sign and axis say little."]}, "run_times": {"this_property": ["r²SCAN single point with electric field gradients (14 atoms, 5×5×5 k-mesh): 14 s on 4 vCPUs (Intel Xeon).", "r²SCAN single point (14 atoms, 5×5×5 k-mesh): 21 s on 4 vCPUs (Intel Xeon).", "Together these used 2.3 vCPU-minutes."]}}